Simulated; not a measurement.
{"formula": "SrMn(SeO3)2", "space_group": "P2_1/c", "property": "magnetic ground state among collinear orders", "method": {"name": "r²SCAN+U (U = 1.7 eV on Mn)", "program": "dft", "known_error": "On oxides and halides with a U in our tests, it told rightly whether a magnet has a net moment or is an antiferromagnet in 158 of 184, missed measured ordered moments by 0.3 μB on average, and gave an order to 10 of 11 that really have none. Its competing phases and elements may have used one too. Put on one zero, their energies agreed within 0.13 meV per atom in nine of ten, but about one magnetic run in fifty ended in another state."}, "notes": ["The moments are spins alone, and a site's is that within a sphere whose radius is about 0.4 of its atom's shortest bond.", "In our tests on oxides, the gap in r²SCAN with a U missed measured ones by 0.5 eV on average, and was about as often too wide as too narrow."], "caution": "Some of these results are doubtful; see the notes after them.", "structure": {"cell": {"a": 4.467, "b": 14.817, "c": 10.333, "beta": 111.58}, "sites": [["Sr", "4e", 0.2054, 0.1167, 0.4621], ["Mn", "4e", 0.0169, 0.1549, 0.7841], ["Se", "4e", 0.1414, 0.6981, 0.4288], ["Se", "4e", 0.4519, -0.0014, 0.2226], ["O", "4e", 0.0742, 0.5114, 0.7246], ["O", "4e", 0.0962, 0.2012, 0.243], ["O", "4e", 0.1273, 0.1998, 0.9893], ["O", "4e", 0.2318, 0.6885, 0.9391], ["O", "4e", 0.3452, 0.5328, 0.1108], ["O", "4e", 0.4608, 0.1157, 0.7623]], "relaxed_in": "r²SCAN+U (U = 1.7 eV on Mn)", "starting_structure": "a measured one from the Crystallography Open Database"}, "values": {"magnetic_order": "antiferromagnetic", "kind_of_order_is_decided_in_this_method": true, "net_moment_μB_per_formula_unit": 0.0, "site_moments_μB": {"Mn": [4.18, -4.18]}, "list_of_orders": [{"order": "the ground state's order (spins opposed in all of the Mn–Mn pairs at 4.47 Å, all at 5.89 Å and none at 6.44 Å)", "energy_meV_per_magnetic_atom": -5.4}, {"order": "spins opposed in all of the Mn–Mn pairs at 4.47 Å, all at 5.89 Å and all at 6.44 Å", "energy_meV_per_magnetic_atom": -4.8}, {"order": "spins opposed in all of the Mn–Mn pairs at 4.47 Å, half at 5.89 Å and all at 6.44 Å", "energy_meV_per_magnetic_atom": -4.6}, {"order": "spins opposed in all of the Mn–Mn pairs at 4.47 Å, half at 5.89 Å and none at 6.44 Å", "energy_meV_per_magnetic_atom": -4.6}, {"order": "parallel spins", "energy_meV_per_magnetic_atom": 0}]}, "ground_state": {"method": "r²SCAN+U", "program": "dft", "energy_above_hull_meV_per_atom": 0}, "notes_on_the_results": {"notes": ["By their coarse meshes of k-points, the list's energies can be several meV off.", "Spins are opposed in all of the Mn–Mn pairs at 4.47 Å and in all at 5.89 Å. The spins form (120) layers 1.4 to 2.2 Å apart, two up and two down. The pairs that O bridges at over 140° are Mn–O–Mn at 4.47 Å (149°), all opposed.", "This is the lowest state found from 13 collinear starts. The list's distances and energies, per Mn, are from rougher runs with fewer k-points, on the structure relaxed from parallel spins. With the full k-points, and relaxed only where that promised a gain, this state lies 5.4 meV per Mn below parallel spins. Relaxing this order promised next to no gain, so its structure is the one to which the parallel start relaxed. The list leaves out further states, from −4.5 up."]}}